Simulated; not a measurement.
{"formula": "Zr3Al4C6", "space_group": "R-3m", "property": "electric field gradients and quadrupole couplings", "method": {"name": "r²SCAN", "program": "dft", "known_error": "In our tests on 74 crystals, 83 quadrupole couplings of various elements lay typically 10% from the measured ones, and within 25% four times in five, though small ones can be far off."}, "notes": ["The gradients are for atoms at rest. Vzz is the tensor's principal value of largest size. A coupling is the size of eQVzz/h, for the isotope's tabulated quadrupole moment Q (Stone, IAEA, INDC(NDS)-0833, 2021). A site's number counts its element's sites in the structure's order.", "The remaining notes are on the crystal's structure and ground state.", "A measured crystal that otherwise matches it is reported with a distortion to a lower symmetry, which the calculated one lacks."], "caution": "Some of these results are doubtful; see the notes after them.", "values": {"sites": {"Zr1": {"Vzz_1e21_V_per_m2": -0.44, "asymmetry": 0.0, "isotope": "91Zr", "quadrupole_coupling_size_MHz": 1.89, "highest_NQR_line_MHz": 0.567}, "Zr2": {"Vzz_1e21_V_per_m2": 0.32, "asymmetry": 0.0, "isotope": "91Zr", "quadrupole_coupling_size_MHz": 1.34, "highest_NQR_line_MHz": 0.402}, "Al1": {"Vzz_1e21_V_per_m2": 4.62, "asymmetry": 0.0, "Vzz_axis": "along c (towards a neighbouring C)", "isotope": "27Al", "quadrupole_coupling_size_MHz": 16.4, "highest_NQR_line_MHz": 4.91}, "Al2": {"Vzz_1e21_V_per_m2": -3.24, "asymmetry": 0.0, "Vzz_axis": "along c (towards a neighbouring C)", "isotope": "27Al", "quadrupole_coupling_size_MHz": 11.5, "highest_NQR_line_MHz": 3.45}, "C1": {"Vzz_1e21_V_per_m2": -0.32, "asymmetry": 0.0}, "C2": {"Vzz_1e21_V_per_m2": 1.06, "asymmetry": 0.0}, "C3": {"Vzz_1e21_V_per_m2": -0.03}}}, "structure": {"cell": {"a": 3.34, "c": 49.184}, "sites": [["Zr", "3a", 0, 0, 0], ["Zr", "6c", 0, 0, 0.3885], ["Al", "6c", 0, 0, 0.148], ["Al", "6c", 0, 0, 0.2314], ["C", "6c", 0, 0, 0.0837], ["C", "6c", 0, 0, 0.192], ["C", "6c", 0, 0, 0.3055]], "relaxed_in": "r²SCAN", "starting_structure": "a measured one from the Crystallography Open Database"}, "ground_state": {"method": "r²SCAN", "program": "dft", "energy_above_hull_meV_per_atom": 33, "magnetic_order": "none"}, "notes_on_the_results": {"notes": ["By Löwdin's projections, Al1's p orbital along the axis of Vzz holds 0.45 electrons, and the two across it 0.53 each on average; Al2's p orbital along the axis of Vzz holds 0.59 electrons, and the two across it 0.51 each on average. These counts move charge from anions to cations, so they compare only between sites with like neighbours, and to about 0.03 electron. So small an imbalance says little about the gradient.", "At Zr1, Zr2, C1, C2 and C3, a coarser mesh of k-points may change the gradient by up to a quarter, or by 0.04 × 10²¹ V/m² where it is small.", "At C3 the asymmetry comes out as 0.00. Only Vzz is given as a value, and it shows only that the gradient is near zero, since in a metal so small a one may be mostly the k-mesh's noise.", "The remaining notes are on the crystal's structure and ground state.", "The crystal's relaxation began in space group R3m with 13 atoms in the primitive cell, and ended within 0.03 Å of the higher symmetry of space group R-3m."]}, "run_times": {"this_property": ["r²SCAN single point with electric field gradients (13 atoms, 1,323 k-points): 4 s on 16 vCPUs (AMD EPYC).", "r²SCAN single point with electric field gradients (13 atoms, 625 k-points): 11 s on 4 vCPUs (AMD EPYC).", "r²SCAN single point (13 atoms, 625 k-points): 15 s on 4 vCPUs (AMD EPYC).", "Together these used 2.8 vCPU-minutes."]}}